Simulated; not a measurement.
{"formula": "CrO2", "space_group": "P4_2/mnm", "property": "relaxed structure and ground state", "method": {"name": "PBE", "program": "dft", "in_general": "The crystal is relaxed with density functional theory in a plane-wave PAW code, using PBE, a GGA functional, with spin. DFT starts from a learned potential's guess (PET-MAD or PET-OMat) where that lies near the starting structure, and from the starting structure too where the guess goes far. A few collinear magnetic orders are tried wherever a moment survives, and the relaxation keeps the starting symmetry unless such an order lowers it. All this is at 0 K, for perfectly ordered crystals, without zero-point energy, spin–orbit coupling, a Hubbard U or long-range dispersion forces.", "caveats": ["The ground state's runs didn't search the filling of the open d or f shell, so a state of lower energy, perhaps with a gap, may have been missed."]}, "structure": {"cell": {"a": 4.444, "c": 2.921}, "sites": [["Cr", "2a", 0, 0, 0], ["O", "4f", 0.3036, 0.3036, 0]], "relaxed_in": "PBE", "starting_structure": "a measured one from the Crystallography Open Database", "before_relaxation": {"space_group": "P4_2/mnm", "cell": {"a": 4.421, "c": 2.917}, "sites": [["Cr", "2a", 0, 0, 0], ["O", "4f", 0.301, 0.301, 0]]}}, "values": {"volume_Å3_per_atom": 9.62, "density_g_per_cm3": 4.83, "formation_energy_eV_per_atom": -1.903, "band_gap_eV": 0.0, "magnetic_order": "ferromagnetic", "net_spin_moment_μB_per_formula_unit": 2.0, "largest_atomic_spin_moment_μB": 1.75}, "measured": ["Measured at an unlisted temperature: a = 4.421 Å and c = 2.917 Å (Baur and Khan, Acta Crystallographica B, 1971; COD 9007540). The relaxed volume is 1.2% larger. In the measured cell, the relaxed fractional coordinates put every atom within 0.02 Å of its measured place."], "notes_on_the_results": {"notes": ["Relaxed CrO₂: space group P4_2/mnm, 6 atoms in the primitive cell, 9.62 Å³ per atom, 4.83 g/cm³", "Neighbours: Cr has 6 O at 1.91 Å [CrO₆ octahedron, angles 80 to 100°]. O has 3 Cr at 1.91 Å. The shortest Cr–Cr distance is 2.92 Å.", "Formation energy: −1.903 eV per atom, from antiferromagnetic bcc Cr (space group Im-3m) and O₂ molecules.", "Magnetism: ferromagnetic, with a net moment of 2.00 μB per formula unit (μ₀M = 0.808 T). The moments within atomic spheres, whose radii are about 0.4 of each atom's shortest bond and so grow with it, are Cr 1.75, O −0.07 μB.", "This is the lowest state found from 16 collinear starts. On the structure relaxed from parallel spins, rougher runs with fewer k-points give the states these energies in meV per Cr, by the share of Cr–Cr pairs that are opposed: parallel, 0; none at 2.92 Å, 1/4 at 3.47 Å and half at 4.44 Å, +29; none at 2.92 Å, half at 3.47 Å and half at 4.44 Å, +54; half at 2.92 Å, 1/4 at 3.47 Å and none at 4.44 Å, +59; all at 2.92 Å, half at 3.47 Å and half at 4.44 Å, +134. With each relaxed and with the full k-points, the best other state lies 30 meV per Cr higher. The best other state turns over less often than the simplest orders do, as with two layers up and two down, or unevenly, as with one spin in four. The lowest of those simplest orders lies at +108 meV per Cr with the full k-points. The list leaves out further states, from +107 up.", "Band gap (PBE): none, so it is a metal. Its electrons could fill whole bands, but these overlap the next by at least 1.08 eV. The density of states at the Fermi level, averaged over about 0.1 eV, is 0.21 per eV per atom. Its spin polarisation is 100%, in favour of the majority spin. It is a half-metal: the minority spin has a gap of 1.66 eV, with the Fermi level 0.95 eV above the gap's lower edge."]}, "run_times": {"this_calculation": ["PBE single point, 23 runs: from 2 s (6 atoms, 144 k-points, spin-polarised) to 29 s (24 atoms, 100 k-points, spin-polarised, light settings) on 4 vCPUs, summing to 3.4 min.", "PBE single point, 3 runs (spin-polarised): from 10 s (12 atoms, 780 k-points) to 25 s (24 atoms, 390 k-points) on 16 vCPUs (Intel Xeon), summing to 49 s.", "PBE relaxation (6 atoms, 648 k-points, spin-polarised, 6 steps): 15 s on 4 vCPUs (AMD EPYC).", "PBE relaxation, 3 runs (spin-polarised): from 22 s (12 atoms, 350 k-points, 6 steps) to 28 s (24 atoms, 180 k-points, 4 steps) on 16 vCPUs, summing to 78 s.", "PBE single point with band energies, 3 runs (6 atoms, 1,536 k-points, spin-polarised): from 7 s (bands at 13 k-points) to 19 s (bands at 344 k-points) on 4 vCPUs (AMD EPYC), summing to 38 s.", "Together these used 51 vCPU-minutes."]}}